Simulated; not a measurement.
{"formula": "FeB2", "space_group": "Pnma", "property": "surface energy and band edges", "of": {"face": "(1 0 0)", "termination": "2 B, with Fe at 0.68 Å beneath it as cut"}, "method": {"name": "r²SCAN on a slab, with HSE06 for the band edges that are marked so", "program": "dft", "known_error": "In our tests on ten faces, ionisation energies were on average 0.4 eV off in HSE06 and 0.8 in r²SCAN, and up to 1.1 and 1.7 too low (MgO), and seven faces' affinities 0.3 and 0.4 eV off on average, and up to 0.9 and 1.2; the surface energy is untested."}, "notes": ["The slab has no spin, so any moment that Fe would take up at the face is left out.", "The band edges given are the crystal's own.", "The surface stress is rough: in our test on one face of a metal, it went from 0.8 to 1.9 N/m with the mesh and the thickness.", "The slab is bare and stoichiometric. A learned potential (PET-OMat) chose its cut and starting positions, from which r²SCAN relaxed it, with its middle held. A reconstruction may have been missed.", "The remaining notes are on the crystal's structure and ground state.", "r²SCAN puts the magnetic metals Cr, Fe and Co too low in energy beside many of their compounds, so one that has been made can seem unstable, most of all where that element is among its competing phases.", "In an intermetallic compound, boride, carbide or silicide of a transition metal, the gap in r²SCAN can be too wide as well as too narrow."], "caution": "Some of these results are doubtful; see the notes after them.", "values": {"surface_energy_J_per_m2": 2.85, "ionisation_energy_eV": 5.43, "electron_affinity_eV": 4.89, "ionisation_energy_hse06_eV": 5.75, "electron_affinity_hse06_eV": 4.57, "work_function_eV": 5.24, "gap_at_face_eV": 0.0, "tensile_surface_stress_averaged_over_directions_N_per_m": 0.2, "outer_atoms_move_out_from_slab_middle_A": {"B": -0.19}}, "structure": {"cell": {"a": 4.788, "b": 4.775, "c": 3.714}, "sites": [["Fe", "4c", 0.0194, 0.25, 0.1248], ["B", "8d", 0.1615, 0.0687, 0.607]], "relaxed_in": "r²SCAN", "starting_structure": "a calculated one from the Materials Project", "slab": {"atoms": 60, "thickness_A": 23.9, "surface_cell": {"a": 3.71, "b": 4.78, "gamma": 90.0}}}, "ground_state": {"method": "r²SCAN", "program": "dft", "energy_above_hull_meV_per_atom": 40, "magnetic_order": "none"}, "notes_on_the_results": {"notes": ["The face has states of its own at the Fermi level. Moments or a larger reconstruction could open a gap and lower the energy.", "The band edges in HSE06 rest on its gap for the crystal, of 1.18 eV. If this gap lies between the filled and the empty d levels of Fe, HSE06 may overstate it, since in pyrite it sets such levels over 1 eV farther apart than GW does (Zhang and Jiang, 2021, Front. Chem. 9, 747972).", "HSE06 was run on a mesh that is coarse for a slab with no gap, so its band edges are less sure.", "The cut breaks 45.1 Fe–B (2.10 to 2.16 Å) bonds per nm², besides 11.3 Fe–Fe (2.57 Å) contacts, for the two new faces together."]}, "run_times": {"this_property": ["The learned potential PET-OMat, first guess at the structure, which DFT may not use (12 atoms): 8 s on 4 vCPUs (Intel Xeon).", "The learned potential PET-OMat, screening and relaxations of candidate slabs, 4 runs (at most 128 atoms): from 56 s (1 face) to 6.5 min (15 faces) on 16 vCPUs, summing to 10 min.", "r²SCAN relaxation in a fixed cell, 10 runs (cell with vacuum): from 15 s (36 atoms, 30 k-points, 5 steps) to 2.8 min (72 atoms, 60 k-points, 3 steps) on 16 vCPUs (Intel Xeon), summing to 10 min.", "r²SCAN single point, 11 runs: from 10 s (48 atoms, 18 k-points, cell with vacuum) to 2.6 min (60 atoms, 180 k-points, cell with vacuum) on 16 vCPUs, summing to 14 min.", "r²SCAN single point (36 atoms, 30 k-points, cell with vacuum): 56 s on 4 vCPUs (Intel Xeon).", "r²SCAN single point, 2 runs (12 atoms): 29 s (2,520 k-points) and 35 s (2,400 k-points) on 4 vCPUs (Intel Xeon 6975P-C).", "r²SCAN single point (48 atoms, 120 k-points, cell with vacuum): 4 s on one H100 GPU.", "HSE06 single point with band energies (12 atoms, 250 k-points, bands at 6 k-points): 22 s on 16 vCPUs (AMD EPYC).", "r²SCAN single point with band energies (12 atoms, 250 k-points, bands at 1 k-point): 10 s on 4 vCPUs (Intel Xeon).", "r²SCAN single point with band energies, 2 runs (72 atoms, 120 k-points, bands at 35 k-points, cell with vacuum): 2.8 to 4.3 min each on 16 vCPUs (Intel Xeon).", "HSE06 single point, 4 runs (cell with vacuum): from 2.2 min (48 atoms, 18 k-points) to 2.5 min (36 atoms, 30 k-points) on 16 vCPUs (Intel Xeon), summing to 9.6 min.", "r²SCAN relaxation in a fixed cell (48 atoms, 24 k-points, cell with vacuum, 7 steps): 20 s on 16 vCPUs (AMD EPYC).", "r²SCAN relaxation in a fixed cell (48 atoms, 60 k-points, cell with vacuum, 4 steps): 4 s on one H100 GPU.", "Together these used 14 vCPU-hours and 8 s of an H100.", "These runs were for 4 cuts of its faces together."]}}